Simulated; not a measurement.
{"formula": "PtSn2", "space_group": "Pnnm", "property": "electric field gradients and quadrupole couplings", "method": {"name": "r²SCAN", "program": "dft", "known_error": "These runs use's own PAW data, which differ from the ground state's."}, "notes": ["The gradients are for atoms at rest. Vzz is the tensor's principal value of largest size.", "Spin–orbit coupling is left out, which can move the gradients at and beside Pt and Sn. In our tests it moved some heavy elements' by next to nothing, and Bi's in Bi₂Se₃ by over half.", "We haven't compared a gradient at Pt with measurement, so the known error doesn't cover it."], "caution": "Some of these results are doubtful; see the notes after them.", "structure": {"cell": {"a": 5.885, "b": 6.634, "c": 3.62}, "sites": [["Pt", "2a", 0, 0, 0], ["Sn", "4g", 0.2005, 0.3639, 0]], "relaxed_in": "r²SCAN", "starting_structure": "a calculated one from the Alexandria database"}, "values": {"sites": {"Pt": {"Vzz_1e21_V_per_m2": 18.3, "asymmetry": 0.25, "Vzz_axis": "along c"}, "Sn": {"Vzz_1e21_V_per_m2": -14.8, "asymmetry": 0.12}}}, "ground_state": {"method": "r²SCAN", "program": "dft", "energy_above_hull_meV_per_atom": 24, "magnetic_order": "none"}, "notes_on_the_results": {"notes": ["By Löwdin's projections in the DFT code, Pt's d orbitals hold 9.06 electrons, and dxy + dx²−y² − (dxz + dyz)/2 − dz² is −0.03, with z along the axis of Vzz. These counts move charge from anions to cations, so they compare only between sites with like neighbours, and to about 0.03 electron. A positive imbalance makes Vzz more positive, but uneven p orbitals, which aren't counted, often outweigh it.", "The gradient at Pt is what is left of large parts that cancel.", "At Sn, a coarser mesh of k-points may change the gradient by up to a quarter, or by 0.04 × 10²¹ V/m² where it is small.", "The remaining notes are on the crystal's structure and ground state.", "The crystal lies 24 meV per atom above another structure of this formula, a measured one (COD 1539835) in space group Fm-3m."]}, "run_times": {"this_property": ["r²SCAN single point with electric field gradients (6 atoms, 2,700 k-points): 3.8 min on 4 vCPUs (Intel Xeon).", "r²SCAN single point with electric field gradients on a coarser k-mesh as a check (6 atoms, 1,274 k-points): 36 s on 4 vCPUs (Intel Xeon).", "r²SCAN single point (6 atoms, 600 k-points): 36 s on 4 vCPUs (Intel Xeon).", "Together these used 20 vCPU-minutes."]}}